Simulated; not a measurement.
{"formula": "BaCa3Pd", "space_group": "Pm-3m", "property": "relaxed structure and formation energy", "method": {"name": "r²SCAN", "program": "dft", "known_error": "On alloys and other crystals with few anions or none in our tests, it missed measured formation enthalpies by 0.05 eV per atom and volumes by 1.5% on average. Its competing phases and elements may have used any of our builds. Put on one zero, their energies agreed within 0.13 meV per atom in nine of ten, but about one magnetic run in fifty ended in another state."}, "notes": ["A learned potential took the relaxation's first steps, and DFT finished it. No distortion of lower symmetry was looked for, except any that an order of spins or orbitals brings, so the crystal may be unstable against one.", "The hull is built from a list of measured and predicted phases of these elements, in the same method. Most of those were relaxed by a learned potential and then loosely by DFT, which in a few left the potential's cell as it was.", "In our tests the cohesive energies of 22 transition metals missed by 0.4 eV per atom on average, and a compound carries its elements' errors in proportion.", "The states at the Fermi level are averaged over about 0.1 eV.", "The formation energy is relative to bcc Ba, fcc Ca and fcc Pd (ferromagnetic in r²SCAN, unlike the real metal; the moments lower that metal by about 10 meV per Pd atom).", "Our list of phases has no other structure of this formula, so none was compared.", "r²SCAN can give a metal moments that are too large, or that the real one lacks, and can choose the wrong order."], "structure": {"cell": {"a": 5.804}, "sites": [["Ba", "1a", 0, 0, 0], ["Ca", "3c", 0, 0.5, 0.5], ["Pd", "1b", 0.5, 0.5, 0.5]], "relaxed_in": "r²SCAN", "before_relaxation": {"source": "a calculated one from the Alexandria database", "space_group": "Pm-3m", "cell": {"a": 5.803}, "sites": [["Ba", "1a", 0, 0, 0], ["Ca", "3c", 0, 0.5, 0.5], ["Pd", "1b", 0.5, 0.5, 0.5]]}}, "values": {"formation_energy_eV_per_atom": -0.318, "energy_above_hull_meV_per_atom": 21, "cohesive_energy_eV_per_atom": 2.79, "band_gap_eV": 0.0, "states_at_fermi_level_per_eV_per_atom": 0.75, "unenhanced_sommerfeld_coefficient_mJ_per_K2_per_mol_of_atoms": 1.77, "density_g_per_cm3": 3.09, "volume_Å3_per_atom": 39.1, "magnetic_order": "ferromagnetic", "kind_of_order_is_decided_in_this_method": true, "net_moment_μB_per_formula_unit": 0.51, "dimensions_of_bonding": 3, "is_polar": false, "nearest_neighbours_Å": {"Ca–Pd": 2.9, "Ba–Ca": 4.1}, "neighbours": {"Ba": "12 Ca at 4.10 Å [cuboctahedron]", "Ca": "2 Pd at 2.90 Å (180° apart), 4 Ba at 4.10 Å and 8 Ca at 4.10 Å", "Pd": "6 Ca at 2.90 Å [octahedron]"}, "lowest_mixture_of_other_formulas": [{"formula": "Ca3Pd", "space_group": "Pnma", "share_of_atoms": 0.8, "formation_energy_eV_per_atom": -0.424, "structure_is_from": "the Materials Project"}, {"formula": "Ba", "share_of_atoms": 0.2}], "energy_above_that_mixture_meV_per_atom": 21}, "run_times": {"relaxation_and_ground_state": ["The learned potential PET-MAD, first guess at the structure, which DFT may not use (5 atoms): 10 s on 4 vCPUs (AMD EPYC).", "r²SCAN single point, 5 runs: from 6 s (5 atoms, 256 k-points, light settings) to 31 s (10 atoms, 128 k-points, spin-polarised, light settings) on 4 vCPUs (AMD EPYC), summing to 85 s.", "r²SCAN relaxation, 2 runs (5 atoms, 4 steps): 16 s (500 k-points) and 24 s (256 k-points, spin-polarised) on 4 vCPUs (AMD EPYC).", "r²SCAN relaxation (5 atoms, 500 k-points, spin-polarised, 3 steps): 9 s on 16 vCPUs (AMD EPYC).", "r²SCAN single point with band energies (5 atoms, 500 k-points, bands at 55 k-points, spin-polarised): 26 s on 4 vCPUs (AMD EPYC).", "Together these used 13 vCPU-minutes."]}}